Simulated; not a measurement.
{"material": "amorphous Ba₀.₈Hf₀.₂O₁.₂ on 4H-SiC", "family": "amorphous insulators on GaN and silicon carbide", "design": {"channel": "4H-SiC", "host": "Ba", "guest": "Hf", "share": 0.2, "nitrogen": 0}, "what": "one cell of amorphous Ba₀.₈Hf₀.₂O₁.₂", "formula": "Ba32Hf8O48", "method": "Quenched from the melt with the learned potential PET-MAD, which also gave the vibrations, and relaxed with its cell in r²SCAN (our DFT code). The gap with vibrations is from one snapshot, so its difference from the gap at rest is noisy. A gap is at Γ. It passes over one filled level for every 20 anions, and up to as many empty ones that are spread over fewer than ten atoms. Our DFT code is version 0.2.0, and VASP is version 6.6.1, in our patched build r10. PET-MAD gives forces in two ways, as the gradient of its energy and by a quicker direct prediction, which needn't agree with it. This cell was quenched with the gradient, and the glasses in the method's own check against measurements with the direct forces. The optical permittivity is from r²SCAN in VASP.", "check_against_measurements": {"summary": "Barriers for holes were compared with 18 photoemission values from three groups, mostly of simple oxides on GaN. A change of insulator within one group's values was 0.63 eV off, against 1.03 eV for predicting no change, but among the metal oxides alone it was hardly better than predicting no change. Barriers for electrons failed the same check (1.6 eV off, no better than no change), and oxynitrides, the interface's own dipole and the other properties are unchecked.", "properties": {"barrier for holes": {"bar": "missed, with an error in a change of 0.63 eV, where 0.5 was allowed and predicting no change gives 1.03", "least_change_taken_as_resolved": "0.65 eV"}}, "failed": {"barrier for electrons": "an error in a change of 1.63 eV, against a bar of 0.50 and 1.60 for predicting no change"}}, "known_limit": "Against 12 measured cases on GaN and SiC, ten of this method's conduction edges were within about 0.8 eV, as often high as low. MgO's was about 3 eV too low, and that of an oxide of Al and Ti 1.5 eV too high. So a change in the barrier for electrons between insulators was no better than predicting none.", "caveats": ["By our own rule, a cell is partly crystallised if its cations' strongest Bragg peak is over half a perfect crystal's. Glassy ones have 0.15 to 0.4 of it, and some lie between.", "The hybrid's gaps of these glasses can miss those of real films by about 2 eV either way. Silica's is 9.9 eV against a measured 8.9 (Afanas'ev and Stesmans, 2000), and MgO's barriers on GaN are 2.3 eV for holes and 0.1 for electrons, against a measured 1.2 and 2.8 (Supardan and colleagues, 2019)."], "quench_ps": 13.8, "partly_crystallised": false, "density_g_cm3": 5.789, "optical_permittivity_zz": 3.558, "gap_ev": {"r2scan": 2.524, "hse06": 3.334, "dielectric_dependent_pbe0": 4.298, "dielectric_dependent_pbe0_with_vibrations": 3.878}, "cations": {"Ba": {"anions_around": 5.281, "median_bond_angstrom": 2.692}, "Hf": {"anions_around": 4.875, "median_bond_angstrom": 2.031}}, "largest_force_left_ev_angstrom": 0.019, "structure_from_learned_potential": {"lattice_angstrom": [[12.328, 0.0, 0.0], [0.0, 12.328, 0.0], [0.0, 0.0, 12.328]], "sites_fractional": [["O", 0.1589, 0.4875, 0.8026], ["O", 0.3305, 0.8298, 0.965], ["O", 0.3808, 0.3668, 0.2062], ["Ba", 0.6459, 0.6967, 0.6902], ["O", 0.7041, 0.5801, 0.8902], ["Ba", 0.9883, 0.8368, 0.2619], ["O", 0.087, 0.9776, 0.3817], ["O", 0.4553, 0.239, 0.4522], ["Hf", 0.7475, 0.0368, 0.3208], ["Ba", 0.8521, 0.7246, 0.907], ["O", 0.4289, 0.1615, 0.0577], ["Hf", 0.5794, 0.9542, 0.764], ["O", 0.4937, 0.5646, 0.6], ["Ba", 0.309, 0.6967, 0.5831], ["O", 0.187, 0.5698, 0.3107], ["Ba", 0.7753, 0.4502, 0.7516], ["Hf", 0.0583, 0.4096, 0.907], ["O", 0.5388, 0.4828, 0.3491], ["Ba", 0.3212, 0.7321, 0.2361], ["Ba", 0.5274, 0.7037, 0.9479], ["O", 0.5153, 0.7227, 0.1443], ["O", 0.6488, 0.0205, 0.1946], ["O", 0.1276, 0.7554, 0.1193], ["O", 0.9893, 0.567, 0.9335], ["O", 0.8606, 0.1432, 0.2884], ["Ba", 0.8182, 0.0221, 0.6241], ["O", 0.007, 0.4283, 0.4551], ["Ba", 0.4603, 0.9639, 0.0844], ["O", 0.9359, 0.3436, 0.8283], ["O", 0.4539, 0.8297, 0.722], ["O", 0.644, 0.3293, 0.0936], ["Ba", 0.0207, 0.5775, 0.157], ["O", 0.0013, 0.1312, 0.6019], ["Ba", 0.0484, 0.6551, 0.718], ["Ba", 0.0164, 0.1985, 0.4175], ["Hf", 0.2174, 0.0378, 0.3173], ["O", 0.4439, 0.723, 0.4178], ["O", 0.6741, 0.0867, 0.7708], ["Ba", 0.5362, 0.2306, 0.242], ["Hf", 0.3284, 0.8841, 0.8163], ["O", 0.6526, 0.8906, 0.6284], ["Ba", 0.2199, 0.6484, 0.9484], ["Ba", 0.5942, 0.2226, 0.6068], ["Ba", 0.7932, 0.4454, 0.0329], ["O", 0.6599, 0.8598, 0.8664], ["O", 0.8046, 0.894, 0.3601], ["Ba", 0.8114, 0.4864, 0.3749], ["Ba", 0.5135, 0.9256, 0.4785], ["Ba", 0.3275, 0.4052, 0.3924], ["O", 0.9445, 0.8708, 0.6806], ["Ba", 0.1174, 0.9383, 0.5949], ["Ba", 0.7036, 0.7369, 0.2295], ["Ba", 0.9689, 0.1959, 0.1202], ["O", 0.6697, 0.0852, 0.4487], ["O", 0.0963, 0.717, 0.5204], ["Ba", 0.7736, 0.978, 0.0142], ["O", 0.4541, 0.9989, 0.8646], ["Ba", 0.3399, 0.171, 0.812], ["Ba", 0.3821, 0.4588, 0.7606], ["Hf", 0.0908, 0.5727, 0.4357], ["Ba", 0.5092, 0.492, 0.1282], ["Ba", 0.1496, 0.9426, 0.04], ["Ba", 0.1053, 0.3578, 0.6367], ["Ba", 0.5868, 0.2122, 0.9358], ["O", 0.2998, 0.939, 0.2184], ["O", 0.9545, 0.6388, 0.3585], ["O", 0.7961, 0.5515, 0.1917], ["Ba", 0.8703, 0.7567, 0.519], ["O", 0.4532, 0.0786, 0.6261], ["Ba", 0.0296, 0.128, 0.8139], ["O", 0.045, 0.3867, 0.0694], ["O", 0.8395, 0.8119, 0.0939], ["O", 0.1407, 0.1078, 0.1859], ["O", 0.1569, 0.2722, 0.8929], ["Ba", 0.2553, 0.2678, 0.094], ["O", 0.2045, 0.518, 0.5488], ["O", 0.8449, 0.6116, 0.6764], ["O", 0.2333, 0.1893, 0.39], ["O", 0.3953, 0.5488, 0.9445], ["Hf", 0.3433, 0.1509, 0.5191], ["O", 0.2281, 0.7646, 0.7628], ["O", 0.2165, 0.0012, 0.802], ["Hf", 0.5419, 0.6012, 0.4512], ["O", 0.9606, 0.0475, 0.9892], ["O", 0.692, 0.649, 0.4612], ["O", 0.2728, 0.2451, 0.6277], ["O", 0.3126, 0.9987, 0.4567], ["O", 0.5169, 0.3124, 0.7786]]}, "structure_after_r2scan": {"lattice_angstrom": [[12.291, 0.412, -0.285], [0.412, 12.738, 0.308], [-0.285, 0.308, 12.102]], "sites_fractional": [["O", 0.1809, 0.4795, 0.8218], ["O", 0.3281, 0.8274, 0.978], ["O", 0.3772, 0.3658, 0.2041], ["Ba", 0.6377, 0.7125, 0.6884], ["O", 0.7098, 0.5834, 0.8748], ["Ba", 0.0046, 0.837, 0.271], ["O", 0.0897, 0.9772, 0.3888], ["O", 0.4347, 0.2342, 0.4637], ["Hf", 0.7534, 0.0398, 0.3038], ["Ba", 0.8586, 0.724, 0.8839], ["O", 0.4265, 0.161, 0.0596], ["Hf", 0.5562, 0.9592, 0.7505], ["O", 0.5054, 0.5725, 0.6086], ["Ba", 0.315, 0.7196, 0.5804], ["O", 0.1949, 0.584, 0.3179], ["Ba", 0.7783, 0.4686, 0.7283], ["Hf", 0.066, 0.4135, 0.9148], ["O", 0.5134, 0.492, 0.3591], ["Ba", 0.3368, 0.7355, 0.2273], ["Ba", 0.5398, 0.7107, 0.9501], ["O", 0.5344, 0.7374, 0.1479], ["O", 0.6623, 0.036, 0.1649], ["O", 0.1369, 0.7573, 0.1252], ["O", 0.0124, 0.5731, 0.9346], ["O", 0.8702, 0.1364, 0.2874], ["Ba", 0.8023, 0.0054, 0.6327], ["O", 0.0282, 0.4453, 0.4595], ["Ba", 0.4626, 0.9615, 0.0887], ["O", 0.9506, 0.3683, 0.812], ["O", 0.4443, 0.8279, 0.729], ["O", 0.6414, 0.3334, 0.095], ["Ba", 0.0208, 0.5862, 0.1523], ["O", 0.9695, 0.1112, 0.6053], ["Ba", 0.066, 0.647, 0.7175], ["Ba", 0.0199, 0.1825, 0.4306], ["Hf", 0.2214, 0.0224, 0.3196], ["O", 0.4528, 0.7324, 0.423], ["O", 0.6585, 0.0757, 0.7747], ["Ba", 0.5324, 0.2234, 0.2472], ["Hf", 0.3214, 0.8834, 0.8255], ["O", 0.6294, 0.899, 0.6142], ["Ba", 0.2269, 0.6497, 0.9587], ["Ba", 0.58, 0.2189, 0.6165], ["Ba", 0.7924, 0.4431, 0.0287], ["O", 0.657, 0.8543, 0.8497], ["O", 0.806, 0.8954, 0.35], ["Ba", 0.8325, 0.4892, 0.3762], ["Ba", 0.5077, 0.9309, 0.441], ["Ba", 0.3264, 0.4097, 0.389], ["O", 0.932, 0.8513, 0.6946], ["Ba", 0.102, 0.9305, 0.6104], ["Ba", 0.7295, 0.7376, 0.2215], ["Ba", 0.9704, 0.1865, 0.116], ["O", 0.6563, 0.0891, 0.4148], ["O", 0.0922, 0.7306, 0.5124], ["Ba", 0.7704, 0.9707, 0.9874], ["O", 0.4432, 0.9891, 0.869], ["Ba", 0.3295, 0.1671, 0.8218], ["Ba", 0.393, 0.4755, 0.7728], ["Hf", 0.099, 0.5878, 0.4394], ["Ba", 0.511, 0.4889, 0.1378], ["Ba", 0.12, 0.9321, 0.0165], ["Ba", 0.119, 0.3763, 0.6431], ["Ba", 0.5862, 0.2093, 0.9506], ["O", 0.3428, 0.9339, 0.2573], ["O", 0.9525, 0.6457, 0.3553], ["O", 0.8037, 0.5484, 0.1834], ["Ba", 0.8644, 0.7547, 0.5169], ["O", 0.4495, 0.0734, 0.6392], ["Ba", 0.0242, 0.1523, 0.8042], ["O", 0.0308, 0.3834, 0.075], ["O", 0.8619, 0.8079, 0.0801], ["O", 0.1438, 0.068, 0.1693], ["O", 0.155, 0.2696, 0.9113], ["Ba", 0.2498, 0.2503, 0.1153], ["O", 0.2103, 0.5375, 0.5694], ["O", 0.8613, 0.6179, 0.6765], ["O", 0.2344, 0.1704, 0.3674], ["O", 0.4121, 0.5633, 0.9541], ["Hf", 0.3305, 0.137, 0.5232], ["O", 0.2236, 0.7722, 0.766], ["O", 0.2028, 0.9989, 0.8119], ["Hf", 0.5452, 0.603, 0.4553], ["O", 0.9418, 0.0648, 0.9679], ["O", 0.6993, 0.6326, 0.458], ["O", 0.2271, 0.2062, 0.618], ["O", 0.3062, 0.9886, 0.4792], ["O", 0.4892, 0.2985, 0.7802]]}, "run_times": ["r²SCAN and HSE06 on the channel's crystal in our DFT code (8 atoms): 8 s on 16 vCPUs (Intel Xeon).", "melt and quench of the insulator on the channel with PET-MAD, 10 runs (268 atoms): 663 to 1,991 s each on 16 vCPUs (AMD EPYC, Intel Xeon).", "r²SCAN relaxation of the stack in our DFT code, 10 runs (364 atoms): 347 to 569 s each on 16 vCPUs (AMD EPYC, Intel Xeon).", "melt, quench and vibrations of the glass with PET-MAD, on its energy's gradient, 6 runs (88 atoms): 2,661 to 2,761 s each on 4 vCPUs (AMD EPYC).", "r²SCAN relaxation of the glass in our DFT code, 6 runs (88 atoms): 337 to 1,427 s each on 16 vCPUs (AMD EPYC, Intel Xeon).", "levels of the glass in our DFT code, once with HSE06 and twice with dielectric-dependent PBE0, 6 runs (88 atoms): 329 to 604 s each on 16 vCPUs (AMD EPYC)."]}